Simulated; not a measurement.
{"formula": "RbFeZrS3", "space_group": "Cmcm", "property": "band gap", "method": {"name": "HSE06, without phonons or spin–orbit coupling", "program": "dft", "known_error": "In our tests HSE06 and r²SCAN disagreed on which magnets are half-metals, as on Co₂MnSi and Co₂FeSi, and we have no test of one spin's gap against measurement."}, "notes": ["HSE06 exaggerates a metal's splitting of the spins, and can make a half-metal of one that really has no such gap, or no moments.", "The calculation keeps the crystal's symmetry, so it could miss a gap that needs orbitals or charges to order, or atoms to pair.", "The remaining notes are on the crystal's structure and ground state.", "Without a U, r²SCAN can turn an insulating sulfide or selenide with moments into a metal, as r²SCAN did GaV₄S₈ in our tests, though most such metals had no gap in HSE06 either.", "r²SCAN can give a metal moments that are too large, or that the real one lacks, and can choose the wrong order."], "caution": "The crystal's structure or ground state is in some doubt; see the notes after the results.", "values": {"band_gap_eV": 0.0, "gap_of_one_spin_eV": 1.78}, "structure": {"cell": {"a": 3.77, "b": 14.923, "c": 9.809}, "sites": [["Rb", "4c", 0, 0.2574, 0.25], ["Fe", "4c", 0, 0.5306, 0.25], ["Zr", "4a", 0, 0, 0], ["S", "4c", 0, 0.9379, 0.25], ["S", "8f", 0, 0.3847, 0.5554]], "relaxed_in": "r²SCAN", "starting_structure": "a calculated one from the Alexandria database"}, "ground_state": {"method": "r²SCAN", "program": "dft", "energy_above_hull_meV_per_atom": 0, "band_gap_eV": 0.0, "magnetic_order": "ferromagnetic", "kind_of_order_is_decided_in_this_method": false}, "notes_on_the_results": {"notes": ["The valence and conduction bands overlap, by at least 0.30 eV.", "It is a half-metal in HSE06: the majority spin has a gap of 1.78 eV, with the Fermi level about 1.2 eV above the gap's lower edge.", "In r²SCAN it is a half-metal too.", "The remaining notes are on the crystal's structure and ground state.", "The magnetic order is undecided, since the lowest states are too close to rank with confidence.", "The gap depends on the order: in r²SCAN and on the same k-points, another state, with opposed spins and no net moment, has a gap of 0.27 eV."]}, "run_times": {"this_property": ["HSE06 single point with band energies (12 atoms, 81 k-points, bands at 9 k-points, spin-polarised): 2.1 min on 16 vCPUs (Intel Xeon).", "HSE06 single point with band energies (12 atoms, 81 k-points, bands at 9 k-points, spin-polarised): 51 s on 32 vCPUs (AMD EPYC).", "PBEsol+U single point, 2 runs (12 atoms, 10 k-points, spin-polarised): 14 s each on 4 vCPUs (Intel Xeon).", "PBEsol+U search for the lowest filling of the orbitals (12 atoms, 10 k-points, spin-polarised, light settings): 35 s on 4 vCPUs (Intel Xeon).", "Together these used 64 vCPU-minutes."]}}